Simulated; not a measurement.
{"formula": "La2Ni4AgSn3", "space_group": "P-4m2", "property": "plasma frequency and Fermi velocity", "method": {"name": "r²SCAN", "program": "The DFT code and BoltzTraP2 26.3.1", "known_error": "In our tests on 28 metals, its plasma frequencies missed the measured ones by 13% in the median and were mostly too high, most of all in the magnets Fe and FeSn, at 1.7 and 2.6 times the measured."}, "notes": ["BoltzTraP2 interpolated the bands from 660 irreducible k-points. The sums over the Fermi surface are at 300 K, without spin–orbit coupling. The plasma frequency is Drude's, unscreened. All electrons are taken to have one mean free path λ, which isn't calculated. Correlations that make electrons heavier are left out."], "structure": {"cell": {"a": 4.456, "c": 10.07}, "sites": [["La", "2g", 0, 0.5, 0.2452], ["Ni", "1a", 0, 0, 0], ["Ni", "1b", 0.5, 0.5, 0], ["Ni", "2g", 0, 0.5, 0.6283], ["Ag", "1c", 0.5, 0.5, 0.5], ["Sn", "1d", 0, 0, 0.5], ["Sn", "2g", 0, 0.5, 0.8765]], "relaxed_in": "r²SCAN", "starting_structure": "a calculated one from the Alexandria database"}, "values": {"plasma_frequency_eV": 3.77, "rms_fermi_velocity_1e5_m_per_s": 3.86, "resistivity_times_mean_free_path_1e-16_ohm_m2": 14.5, "lowest_plasma_frequency_eV": 2.8, "highest_plasma_frequency_eV": 4.17, "resistivity_times_mean_free_path_along_best_axis_1e-16_ohm_m2": 11.9, "resistivity_times_mean_free_path_along_worst_axis_1e-16_ohm_m2": 25.5}, "ground_state": {"method": "r²SCAN", "program": "dft", "energy_above_hull_meV_per_atom": 51, "magnetic_order": "none"}, "notes_on_the_results": {"notes": ["The plasma frequency is 4.17 eV in the ab plane and 2.80 along c, with a root mean square of 3.77. On their own k-mesh, these sums have 0.73 states per eV and atom at the Fermi level.", "The resistivity times λ is 11.9 × 10⁻¹⁶ Ω m² in the ab plane and 25.5 along c, with a harmonic mean of 14.5."]}, "run_times": {"this_property": ["r²SCAN single point with band energies (10 atoms, 256 k-points, bands at 50 k-points): 32 s on 4 vCPUs (AMD EPYC).", "r²SCAN single point with band energies, 6 runs (10 atoms, 256 k-points): from 16 s (bands at 115 k-points) to 38 s (bands at 320 k-points) on 16 vCPUs (AMD EPYC), summing to 3.0 min.", "BoltzTraP2, band interpolation and Boltzmann transport, 4 runs (10 atoms, 7 bands): from 4 s (50 irreducible k-points) to 9 s (660 irreducible k-points) on 4 vCPUs (AMD EPYC), summing to 23 s.", "Together these used 52 vCPU-minutes."]}}